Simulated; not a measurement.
{"formula": "Rb2Te5", "space_group": "C2/m", "property": "relaxed structure and formation energy", "method": {"name": "r²SCAN+rVV10", "program": "dft", "known_error": "On compounds with a large volume per atom in our tests, it missed measured formation enthalpies by 0.06 eV per atom and volumes by 1.7% on average."}, "notes": ["A learned potential took the relaxation's first steps, and DFT finished it. No distortion of lower symmetry was looked for, except any that an order of spins or orbitals brings, so the crystal may be unstable against one.", "The values with spin–orbit coupling rest on a further run, with no atom moved. All the others leave it out.", "The hull is built from a list of measured and predicted phases of these elements, in the same method. Most of those were relaxed by a learned potential and then loosely by DFT, which in a few left the potential's cell as it was.", "A label such as Te1 counts that element's sites, in the structure's order.", "The formation energy is relative to bcc Rb and trigonal Te."], "caution": "Some of these results are doubtful; see the notes after them.", "values": {"formation_energy_eV_per_atom": -0.643, "energy_above_hull_meV_per_atom": 0, "cohesive_energy_eV_per_atom": 2.67, "band_gap_eV": 0.48, "gap_is_direct": false, "least_direct_gap_eV": 0.71, "density_g_per_cm3": 4.94, "volume_Å3_per_atom": 38.86, "magnetic_order": "none", "formation_energy_with_spin_orbit_eV_per_atom": -0.639, "band_gap_with_spin_orbit_eV": 0.43, "least_direct_gap_with_spin_orbit_eV": 0.67, "dimensions_of_bonding": 3, "is_polar": false, "nearest_neighbours_Å": {"Te–Te": 2.79, "Rb–Te": 3.69}, "neighbours": {"Rb": "9 Te at 3.69 to 3.90 Å", "Te1": "4 Te at 3.05 Å and 2 Rb at 3.87 Å", "Te2": "2 Te at 2.79 and 3.05 Å (103° apart) and 4 Rb (1 at 3.69, 2 at 3.78 and 1 at 3.90 Å)"}, "lowest_mixture_of_other_formulas": [{"formula": "Rb2Te3", "space_group": "Pnma", "share_of_atoms": 0.556, "formation_energy_eV_per_atom": -0.872, "structure_is_from": "the Materials Project"}, {"formula": "RbTe6", "space_group": "C2/c", "share_of_atoms": 0.444, "formation_energy_eV_per_atom": -0.313, "structure_is_from": "the Materials Project"}], "energy_above_that_mixture_meV_per_atom": -19}, "structure": {"cell": {"a": 11.611, "b": 9.1, "c": 5.776, "beta": 116.96}, "sites": [["Rb", "4i", 0.3169, 0, 0.6438], ["Te", "2a", 0, 0, 0], ["Te", "8j", 0.093, 0.2415, 0.7596]], "relaxed_in": "r²SCAN+rVV10", "before_relaxation": {"source": "a calculated one from the Materials Project", "space_group": "C2/m", "cell": {"a": 11.736, "b": 9.272, "c": 5.809, "beta": 116.96}, "sites": [["Rb", "4i", 0.3184, 0, 0.6414], ["Te", "2a", 0, 0, 0], ["Te", "8j", 0.0923, 0.2377, 0.759]]}}, "notes_on_the_results": {"notes": ["With a gap as narrow as this crystal's, r²SCAN+rVV10 can put the wrong valley lowest, as it does in Ge.", "Another structure of this formula, one built by analogy with a form of Cs₂Te₅, in space group Cmcm, lies 1 meV per atom above the crystal, which counts as a tie, and has nearly the same volume.", "The relaxed crystal is itself among the listed phases, one from the Materials Project, and the Materials Project or the COD lists a sample in its space group.", "No moments survive from a start with parallel spins.", "The band gap is indirect, from Γ to a point near k = (0, 0.51, 0.5). The least direct gap lies at Γ. Here k is in the reciprocal axes of the conventional cell.", "In r²SCAN+rVV10, a gap as narrow as this crystal's is often half the real one, or less."]}, "run_times": {"relaxation_and_ground_state": ["r²SCAN+rVV10 single point, 2 runs (7 atoms): 16 s (45 k-points) and 34 s (32 k-points, spin-polarised) on 4 vCPUs (AMD EPYC).", "r²SCAN+rVV10 relaxation, 2 runs (7 atoms): 25 s (147 k-points, 7 steps) and 49 s (75 k-points, 10 steps) on 16 vCPUs (AMD EPYC).", "r²SCAN+rVV10 single point with band energies, 2 runs (7 atoms, 105 k-points): 5 s (bands at 50 k-points) and 10 s (bands at 173 k-points) on 16 vCPUs (AMD EPYC).", "r²SCAN+rVV10 single point with band energies (7 atoms, 105 k-points, bands at 16 k-points): 24 s on 4 vCPUs (AMD EPYC).", "r²SCAN+rVV10+SOC single point with band energies (7 atoms, 45 k-points, bands at 11 k-points): 36 s on 16 vCPUs (AMD EPYC).", "Together these used 38 vCPU-minutes."]}}